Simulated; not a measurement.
{"fragment": "SiHI2", "formula": "SiHI2", "covered_by": "F*, 20 in the cell, or 14.8 a nm²", "face": "Mo₃Si(110)", "about": "Part of a network of reactions for the thermal atomic layer deposition of Mo3Si on itself. The slab was cut from the crystal at rev-vdW-DF2's lattice (a = 4.891 Å), and is 6.7 Å thick, with its lowest 44% of atoms held and Si outermost. In rev-vdW-DF2 it had the lowest surface energy of 15 endings of 5 low-index faces that aren't polar, each in its smallest cell, at chemical potentials midway between those of the film's equilibria with its two neighbouring solids. In rev-vdW-DF2's tests of this slab with Cl, CO and an adatom, a finer k-mesh than the energies' moved an energy of adsorption by up to 0.008 eV (0.5%), a wider cell (where the site was the same) by 0.005 eV (0.3%), and more held layers by 0.05 eV (3.1%), where the percentages are of those energies' mean size.", "method": "Plane-wave PAW DFT in our DFT code. rev-vdW-DF2 made the structures and vibrations, from starts that learned potentials proposed, and r²SCAN+rVV10, optB88-vdW and RPBE are single points on those structures. optB88-vdW is close kin to rev-vdW-DF2, so their agreement shows little. RPBE has no dispersion, so it binds large fragments too weakly, to the slab and to each other. A star marks what is adsorbed. Energies are electronic, with no zero-point energy unless they say so. PET-MAD ran with D3 dispersion. The slab is Mo48Si24, with its lowest 32 atoms held, in a cell of 1.35 nm² by 25 Å, with a dipole correction. Its k-mesh is 2×2 shifted for structures and 3×3 shifted for energies, which are extrapolated from a Gaussian smearing of 0.2 eV. Each energy had a search for lower electronic states. rev-vdW-DF2's also tested for a magnet, and the other methods have spin only where it found one. In a bond or a structure the slab's atoms are marked (s) and the layer's (l), and z is from the slab's highest atom under the layer alone. Atoms count as bonded within 1.22 times the sum of their covalent radii plus 0.1 Å, and hollows of different stacking aren't told apart. Wavenumbers are with the slab held still, so by the reduced mass the stretch of a bond to one of its atoms is too low, by up to about half where that atom is much the lighter. The layer is held still too, so the stretch of a heavy atom's bond to one of its light atoms can be several times too low. The layer's copies are spectators, and whatever the equation names is added to them. Every structure has that same count, which stay whole on the slab but are arranged anew, and its energy is taken against the layer alone, as its own search arranged it, which needn't be the lowest way. What is added can squeeze the spectators into the rest of a small cell, which can cost more than on a wide face at this coverage. Only a metal atom that is added, bare or in a complex, may bond to spectators, and not if one of its ligands is their like. Any other bond to one counts as another species, and so as another step. Whether such a layer would form, or last at a process's temperature, isn't tested here.", "the_layer_alone_in_rev-vdW-DF2": {"copies_by_their_bonds": {"F to 1 Mo and 1 Si": 13, "F to 1 Si": 7}, "it_rebuilds_the_face": "It moves atoms of the slab by up to about 1.2 Å."}, "known_errors": ["Against 9 binding energies of H, O and small molecules on Ru, Rh and Ir, derived from measurements, the mean absolute error was 0.33 eV (29% of the mean size) in rev-vdW-DF2, 0.49 (43%) in r²SCAN+rVV10, 0.33 (29%) in optB88-vdW and 0.29 (25%) in RPBE. In rev-vdW-DF2, all of them were too strong. RPBE's error is mostly that of NH₃ and two alkanes, which it binds too weakly or not at all. In rev-vdW-DF2, 7 differences between them of over 0.2 eV (0.61 on average) were 25% off, and 100% had the right sign. So rev-vdW-DF2 missed our pass mark (0.2 eV and 25%, with differences under 50% off and 85% right in sign). Trends between faces are barely tested. No measured case had a halogen, a precursor or a large ligand, or was on Mo or a compound.", "That check is of clean faces. Among spectators only two values were checked, water's binding among O on Ru and CO's barrier to burning among O on Rh (with 0.44 of a layer, against the measured 0.5), and the mean absolute error was 0.18 eV (20% of the mean size) in rev-vdW-DF2, 0.33 (37%) in r²SCAN+rVV10, 0.18 (21%) in optB88-vdW and 0.27 (30%) in RPBE. These are too few for a pass.", "A lower arrangement may exist. A fragment that is no step's reactant has seldom had such a start.", "Of 161 random states and tops on covered faces, a search twice as long from another seed found one lower by over 0.1 eV for 29 (18%), by 1.12 eV at most, and only a higher one for 25. It found one for 1 of the 2 that had none.", "In 14 random cases with no spin in the narrower cells, VASP's r²SCAN+rVV10 gave the saddles' heights over their two ends within 0.008 eV of this program's on average (1.0% of their mean size), and 0.04 eV at worst."], "search": "The learned potential PET-MAD relaxed 120 starts, and then 96 changes to the lowest. Some were set aside, as one of the slab's atoms left its site (20 starts); a spectator rose out of contact with the slab (16 starts); it bonded to a spectator (7 starts); it broke up (4 starts). Another learned potential relaxed the lowest again. DFT relaxed 5 of the proposed structures.", "reaction": "2 HI(g) + SiH4(g) → SiHI2* + 2.5 H2(g)", "its_energy_eV": {"covered": {"rev-vdW-DF2": -1.45, "r²SCAN+rVV10": -1.69, "optB88-vdW": -1.69, "RPBE": 0.01, "range": "1.70 eV, 140% of their mean size (0.24 eV without RPBE)", "signs": "too near zero to tell"}, "clean": {"rev-vdW-DF2": -3.33, "r²SCAN+rVV10": -3.3, "optB88-vdW": -3.33, "RPBE": -2.11}}, "rise_from_the_clean_face_eV": {"rev-vdW-DF2": 1.88, "r²SCAN+rVV10": 1.61, "optB88-vdW": 1.64, "RPBE": 2.11, "range": "0.50 eV, 28% of their mean size (0.27 eV without RPBE)", "signs": "agree"}, "in_rev-vdW-DF2": {"bonded": "Si to 1 Si", "bonded_on_the_clean_face": "I to 1 Mo (×2); Si to 1 Mo", "bonds_to_the_slab_Å": {"Si2–Si(s)": [2.48]}, "own_bonds_Å": {"I1–Si2": 2.47, "Si2–H3": 1.49, "Si2–I4": 2.46}, "bader_charge_e": 0.21, "bader_charges_e": {"I1": -0.4, "Si2": 1.59, "H3": -0.58, "I4": -0.4}, "work_function_eV": {"the_layer_alone": 6.29, "with_it": 6.0}, "wavenumbers_cm-1": "26 38 45 61 63 99 214 335 362 648 693 2166", "to_the_nearest_spectators_Å": ["Si2–F(l) 2.94", "I4–F(l) 3.15", "Si2–F(l) 3.27"], "structure_Å": "I1 0.00 0.00 2.97; Si2 2.16 -0.52 1.89; H3 3.15 0.47 2.37; I4 2.73 -2.73 2.81; Si(s) 2.27 -0.60 -0.58; F(l) 1.54 2.24 1.13; F(l) 4.82 -2.80 0.45; F(l) 5.29 -0.09 1.05"}, "doubts": ["Some of these results are doubtful; see the notes after them."], "notes_on_the_results": {"doubts": ["SiHI2*, with the layer, moves an atom of the slab by about 1.19 Å, so it doesn't simply lie on the face as that was cut.", "In rev-vdW-DF2 1 of 5 starts of SiHI2* on the clean face didn't stay as they were. The lowest of those became SiI2* + H*, 0.47 eV above the given state, which may be short-lived."]}, "run_times": ["a search for a fragment's layers with the learned potential PET-MAD (104 atoms): 5,550 s on 16 vCPUs (AMD EPYC).", "anneals by molecular dynamics, and relaxations with a learned potential, and not DFT (92 atoms): 136 s on one shared H100.", "relaxations with a learned potential, and not DFT, 2 runs (92 to 96 atoms): 1 to 2 s each on one shared H100.", "rev-vdW-DF2 relaxation of a slab in our DFT code, 10 runs (92 to 96 atoms): 90 to 588 s each on 16 vCPUs (AMD EPYC, Intel Xeon).", "rev-vdW-DF2 single point on a slab in our DFT code, with a search for lower electronic states, 4 runs (92 to 96 atoms): 50 to 603 s each on 16 vCPUs (AMD EPYC, Intel Xeon).", "a search for a fragment's poses with the learned potential PET-MAD (76 atoms): 358 s on 16 vCPUs (AMD EPYC).", "a search for a fragment's poses among spectators with the learned potential PET-MAD (96 atoms): 1,479 s on 16 vCPUs (AMD EPYC).", "r²SCAN+rVV10 single point on a slab in our DFT code, with a search for lower electronic states, 2 runs (92 to 96 atoms): 194 to 430 s each on 16 vCPUs (AMD EPYC, Intel Xeon).", "optB88-vdW single point on a slab in our DFT code, with a search for lower electronic states, 2 runs (92 to 96 atoms): 88 to 208 s each on 16 vCPUs (Intel Xeon).", "RPBE single point on a slab in our DFT code, with a search for lower electronic states, 2 runs (92 to 96 atoms): 86 to 104 s each on 16 vCPUs (AMD EPYC, Intel Xeon).", "rev-vdW-DF2 force constants of an adsorbate by finite differences in our DFT code (96 atoms): 495 s on 16 vCPUs (Intel Xeon)."]}